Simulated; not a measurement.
{"formula": "HfZrNi4", "space_group": "F-43m", "property": "optical response and colour of a metal", "method": {"name": "r²SCAN", "program": "dft", "known_error": "In our tests on 21 metals, its reflectance near 633 nm missed the measured one by 4 percentage points in the median, but by 19 to 28 in copper, TiN and AuAl₂, and in an earlier test by 38 in VN."}, "notes": ["The spectrum is that of independent particles, without local fields or spin–orbit coupling. The free electrons' damping isn't calculated, but taken as 0.1 eV. The transitions between bands are smeared by 0.1 eV, and their lifetimes, which would smooth peaks and dips, are left out.", "A reflectance is a flat surface's at normal incidence, and the colour is that of its mirror reflection in daylight. They and ε are means over polarisations. The film is free-standing and has that mean ε, and the sunlight is AM1.5G. The sphere is far smaller than the wavelength, and a value for a range is a mean over photon energy. The dip is the lowest clear local minimum from 390 to 750 nm, and its place is only rough.", "The lowest plasmon is taken as the first energy at which ε₁ rises through zero with an ε₂ under 2, or under 5 if that zero is sharp. The strongest peak of energy loss can lie far higher. Over 8 eV ε₁ often grazes zero, so the plasmon can be many eV wide, and another zero could have counted. Its energy hasn't been tested against measurement."], "values": {"unscreened_plasma_energy_of_free_electrons_eV": 3.22, "lowest_plasmon_eV": 11.37, "interband_onset_eV": null, "reflectance_percent": {"450 nm": 51, "550 nm": 63, "633 nm": 69, "650 nm": 69}, "permittivity_at_633_nm": {"ε1": -14, "ε2": 27}, "dip_in_reflectance": {"wavelength_nm": 450, "reflectance_percent": 51}, "interband_ε2": {"0.5 eV": 67, "0.75 eV": 50, "1 eV": 48, "1.25 eV": 54, "1.5 eV": 61, "2 eV": 26, "3 eV": 17, "5 eV": 7.5}, "plasmonic_quality_−ε1/ε2_at_633_nm": 0.49, "colour_CIELAB": {"L*": 84, "a*": 1, "b*": 10, "C*": 10}, "sunlight_absorbed_by_an_opaque_piece_percent": 35, "daylight_through_a_10_nm_film_percent": 20, "absorption_of_a_small_sphere_in_water_um2_per_um3": {"400 to 700 nm": 14, "700 to 1350 nm": 2.5}, "mean_interband_ε2_from_800_to_2500_nm": 54}, "structure": {"cell": {"a": 6.889}, "sites": [["Hf", "4a", 0, 0, 0], ["Zr", "4c", 0.25, 0.25, 0.25], ["Ni", "16e", 0.6252, 0.6252, 0.6252]], "relaxed_in": "r²SCAN", "starting_structure": "a calculated one from the Alexandria database"}, "ground_state": {"method": "r²SCAN", "program": "dft", "energy_above_hull_meV_per_atom": 65, "magnetic_order": "none"}, "notes_on_the_results": {"notes": ["The mean ε₁ first rises through zero at 0.56 eV, but with an ε₂ of 67 that is too damped to count as a plasmon. The lowest zero that is sharp, or has little loss, is the plasmon at 11.37 eV.", "Up to 8 eV, the mean ε₂ of the transitions between bands has local peaks of 62 at 1.4 eV, 19 at 3.2 eV and 12 at 4.6 eV. It is already over 1 at 0.3 eV, the lowest energy that is looked at, so no onset is given. A clear window, in which it stays under 1 just above the plasmon, is looked for only where the plasmon lies under 5 eV.", "Between 0.5 and 5 eV, a small sphere of it in water absorbs with its most prominent peak at 4.00 eV, where its cross-section for each volume is 53 μm² per μm³ and ε is −3.6 + 8.1i. By 5 eV that cross-section has risen further, to 69. The sphere's plasmon needs ε₁ near −3.5 and a small ε₂."]}, "run_times": {"this_property": ["r²SCAN single point with independent-particle optics (6 atoms, 9×9×9 k-mesh, 115 bands, k·p interpolation between the k-points): 46 s on 4 vCPUs (AMD EPYC)."]}}